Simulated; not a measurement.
{"formula": "HfZr5Ga3", "space_group": "P6_3/mcm", "property": "Bader charges", "method": {"name": "r²SCAN, with Bader's analysis of the density", "program": "our DFT code", "known_error": "In our tests on over 100 crystals, our DFT code's and VASP's mean charges of an element differed by 0.01 e in the median, and by about 0.3 e at most, in perchlorates, where our DFT code's match a calculation with all the electrons."}, "notes": ["Sites are numbered by element in the order of the structure's list, and are given only where an element's atoms differ by 0.05 e or more.", "A Bader charge is not an oxidation state: in a salt it's usually smaller, and in an alloy it also counts how the atoms share the space.", "Our own script averages the atoms' charges, and gives any maximum of the density on a bond between two like atoms of a non-metal or metalloid to those atoms.", "Electrons between the atoms, as in an electride, count as an atom's unless the density has a maximum there.", "The values leave out spin–orbit coupling."], "structure": {"cell": {"a": 8.4, "c": 5.846}, "sites": [["Hf", "2b", 0, 0, 0], ["Zr", "4d", "1/3", "2/3", 0], ["Zr", "6g", 0.333, 0, 0.25], ["Ga", "6g", 0.6673, 0, 0.25]], "relaxed_in": "r²SCAN", "starting_structure": "a calculated one from the Alexandria database"}, "values": {"mean_charges_e": {"Hf": 0.51, "Zr": 0.83, "Ga": -1.55}, "charges_of_unlike_sites_e": {"Zr1": 0.63, "Zr2": 0.96}, "mean_basin_volumes_Å3": {"Hf": 19.3, "Zr": 17.7, "Ga": 23.6}}, "ground_state": {"method": "r²SCAN", "program": "our DFT code", "energy_above_hull_meV_per_atom": 54, "magnetic_order": "none"}, "run_times": {"this_property": ["Our DFT code, r²SCAN single point with Bader charges (18 atoms, 324 k-points): 22 s on 16 vCPUs (Intel Xeon)."]}}